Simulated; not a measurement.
{"formula": "BaAcGaS4", "space_group": "P2_1/m", "property": "spin–orbit splittings at the band edges", "method": {"name": "r²SCAN with spin–orbit coupling", "program": "dft", "known_error": "In our tests on 11 semiconductors with no atom heavier than tellurium, r²SCAN's split-off energies were typically 5% under the measured ones (in Carrier and Wei, arXiv:cond-mat/0403409), while its gaps are usually too narrow, and its spin splittings have had only one test against measurement (Sakano et al., arXiv:1205.3005)."}, "notes": ["The bands, and so the gap, were made self-consistent with spin–orbit coupling, with no atom moved.", "The crystal has an inversion, which with time reversal keeps every level twofold, so no band's spins are split.", "Coordinates of k are in the reciprocal axes of the conventional cell.", "The remaining notes are on the crystal's structure and ground state.", "The gap in r²SCAN+rVV10 is typically 20 to 30% too narrow, by our tests."], "structure": {"cell": {"a": 6.741, "b": 6.71, "c": 8.627, "beta": 108.16}, "sites": [["Ba", "2e", 0.23, 0.25, 0.4314], ["Ga", "2e", 0.7188, 0.25, 0.8036], ["Ac", "2e", 0.2718, 0.25, 0.9457], ["S", "2e", 0.9042, 0.25, 0.0743], ["S", "2e", 0.9152, 0.25, 0.6347], ["S", "4f", 0.4937, 0.5081, 0.755]], "relaxed_in": "r²SCAN+rVV10", "starting_structure": "a calculated one from the Alexandria database"}, "values": {"r²SCAN_gap_without_the_coupling_eV": 2.22, "r²SCAN_gap_with_the_coupling_eV": 2.22, "valence_top_at": "Γ", "conduction_bottom_at": "zone-boundary point k = (0.5, 0, 0)", "valence_spin_splitting_meV": 0, "valence_spin_splitting_coefficient_α_eV_Å": 0, "conduction_spin_splitting_meV": 0, "conduction_spin_splitting_coefficient_α_eV_Å": 0}, "ground_state": {"method": "r²SCAN+rVV10", "program": "dft", "energy_above_hull_meV_per_atom": 0, "magnetic_order": "none"}, "notes_on_the_results": {"notes": ["Without the coupling, neither edge is a threefold level that lies clear of the other bands, so no split-off energy is given."]}, "run_times": {"this_property": ["r²SCAN single point, 2 runs (14 atoms): 9 s (24 k-points) and 27 s (96 k-points) on 4 vCPUs (AMD EPYC).", "r²SCAN single point with band energies, 2 runs (14 atoms, 24 k-points): 11 s (bands at 47 k-points) and 21 s (bands at 84 k-points) on 16 vCPUs.", "r²SCAN single point with band energies (14 atoms, 24 k-points, bands at 10 k-points): 12 s on 4 vCPUs (AMD EPYC).", "r²SCAN+SOC single point with band energies (14 atoms, 24 k-points, with a search for the band edges over many further k-points): 5.8 min on 16 vCPUs (AMD EPYC).", "Together these used 1.8 vCPU-hours."]}}